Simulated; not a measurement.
{"formula": "Zr2WCo3", "space_group": "R-3m", "property": "altermagnetism and spin splitting", "method": {"name": "r²SCAN", "program": "dft", "known_error": "Its classing of a given order agreed with a second analysis for all 137 antiferromagnets in our tests, so it is as sure as the calculated order and structure."}, "notes": ["The values leave out spin–orbit coupling.", "The remaining notes are on the crystal's structure and ground state.", "r²SCAN puts the magnetic metals Cr, Fe and Co too low in energy beside many of their compounds, so one that has been made can seem unstable, most of all where that element is among its competing phases.", "r²SCAN can give a metal moments that are too large, or that the real one lacks, and can choose the wrong order."], "structure": {"cell": {"a": 5.105, "c": 12.02}, "sites": [["Zr", "6c", 0, 0, 0.3714], ["W", "3a", 0, 0, 0], ["Co", "9d", 0.5, 0, 0.5]], "relaxed_in": "r²SCAN", "starting_structure": "a calculated one, made by putting other elements into a structure from the Materials Project or the Crystallography Open Database and relaxing it with the learned potential PET-OMat"}, "values": {"is_altermagnet": false, "largest_spin_moment_within_a_sphere_μB": 1.33}, "ground_state": {"method": "r²SCAN", "program": "dft", "energy_above_hull_meV_per_atom": 101, "magnetic_order": "antiferromagnetic"}, "notes_on_the_results": {"notes": ["In the calculated order, spins are parallel out to 2.55 Å, and opposed in all of the Co–Co pairs at 4.27 Å and in none at 4.42 Å. The real crystal's pattern can be another.", "It isn't an altermagnet, since a translation takes one spin's atoms to the other's, which makes the two spins' bands the same at every k-point. None of the orders that were searched is one."]}}